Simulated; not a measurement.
{"formula": "V2GaC", "space_group": "P6_3/mmc", "property": "a calculation that gave no result", "of": {"calculation": "a search for hops in a learned potential", "settings": {"ion": "V", "by": "interstitial"}}, "method": {"name": "a search for hops in a learned potential, for the crystal as relaxed in r²SCAN", "program": "UPET 0.3.1, and the DFT code"}, "structure": {"cell": {"a": 2.916, "c": 12.786}, "sites": [["V", "4f", "1/3", "2/3", 0.586], ["Ga", "2c", "1/3", "2/3", 0.25], ["C", "2a", 0, 0, 0]], "relaxed_in": "r²SCAN", "starting_structure": "a calculated one from the Materials Project"}, "ground_state": {"method": "r²SCAN", "program": "dft", "energy_above_hull_meV_per_atom": 0, "magnetic_order": "none"}, "notes_on_the_results": {"notes": ["No barrier is given for interstitial V, since the search in the learned potential failed to reach the saddle of a hop that may decide the barrier, and a second search, in PET-OMat, gave no sound path either. So DFT had no sound path to calculate. The search ran in the learned potential PET-MAD, in a supercell of 72 atoms that repeats every 8.7 Å, with the crystal's lattice held. The interstitial and its saddles were then relaxed again in a cell of 288 atoms (15.5 Å), whose energies are given. The interstitial can rest in several forms. The lowest turned up only along one of the paths, and is at (0.10, 0.33, 0.25), with 4 Ga at 2.26 to 2.58 Å and 4 C at 3.34 to 3.84 Å (1 atom of Ga has moved 1.6 Å). Form A, which is 0.73 eV higher, is at (0.00, 0.00, 0.20), with 3 Ga at 2.28 Å and 1 C at 2.45 Å. Energies are counted from the interstitial's lowest form. The lowest hops are one of 2.92 Å along a, with its saddle at 0.81 eV; one of 3.13 Å in the bc plane, at 0.81 eV; one of 1.22 Å along c, at 0.82 eV; one in which 2 atoms move together, by 4.98 and 2.24 Å, at 4.94 eV; one in which 2 atoms move together, by 4.98 and 2.25 Å, at 4.94 eV. Of 29 candidate hops, 6 were followed to a saddle. As the potential relaxes them, without DFT, the hops that it followed to a saddle cross the crystal in the ab plane at 0.81 eV, which is at best an upper limit. That figure doesn't count as a value. Halfway along, and roughly relaxed by the potential in the smaller cell, one hop whose saddle wasn't reached lies at 0.63 eV (though its saddle is probably over 0.83). The search broke down there, so that is no result. Its band had its highest image at 7.59 eV when given up, which is no result either. The search was then repeated with PET-OMat as the potential. As the potential relaxes them, without DFT, the hops that it followed to a saddle cross the crystal in the ab plane at 0.95 eV, which fails a check and may be far off. That figure doesn't count as a value. Halfway along, and roughly relaxed by the potential in the smaller cell, one hop whose saddle wasn't reached lies at 0.03 eV (though its saddle is probably over 0.82). The search broke down there, so that is no result. Its band had its highest image at 15.61 eV when given up, which is no result either. Every barrier, place, length and energy here, but the perfect crystal's, comes from structures that the learned potential relaxed and DFT didn't. Fixed settings of the search for hops, unless a run says otherwise: BFGS relaxes the defect's forms to 0.015 eV/Å or for 150 steps, whichever comes first. A band starts with 5 to 9 images between its ends, and has springs of 1 eV/Å² and the improved tangent. FIRE moves it to 0.3 eV/Å or for 25 steps, and then, with its top image climbing and looser limits for the others, to 0.04 eV/Å or for 80 steps. A band that passes a resting place is split there. A top image that hasn't settled is then moved on its own, by BFGS. A hop is given up if its ends relax to other places, if over 0.12 eV/Å is left on its top image, or if an atom jumps over 2.2 Å between images. In a larger cell BFGS relaxes each form and saddle to 0.01 eV/Å or for 110 steps, with a saddle kept from moving along its band. Any band still running 120 minutes into the search is stopped, and so is any relaxation at 180 minutes. Within one search, any second potential only recalculates the energies, with no atom moved, and its figures aren't given here."]}, "run_times": {"this_calculation": ["The learned potential PET-MAD, relaxations and nudged elastic bands for an interstitial's hops (73 atoms, at least 6 paths, minima and saddles relaxed again with 289 atoms): 2.0 h on 16 vCPUs (Intel Xeon).", "The learned potential PET-OMat, relaxations and nudged elastic bands for an interstitial's hops (73 atoms, at least 6 paths, minima and saddles relaxed again with 289 atoms): 81 min on 16 vCPUs (AMD EPYC).", "Together these used 54 vCPU-hours."]}}